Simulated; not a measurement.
{"series": "Ions by the loss of X from SiH2BrX, in the gas", "what_changes": "the ligand X", "about": "These values are gathered from the members' own records, and the series may have further members that aren't given here. A pair of members is compared in the methods that have both. The methods disagree on it if two put it in opposite orders, each by more than any stated margin, and it's otherwise too close to tell if one is within that margin. Signs are counted likewise. A percentage is null where the mean size is within the margin. Agreement between methods doesn't show that they're right.", "quantities": [{"quantity": "the threshold at 0 K of dissociative attachment, with the electron on what is lost, in eV", "methods_and_checks": ["A threshold is the least energy that an electron has to bring for the parts at rest, with no barrier or resonance calculated, and a negative one means that the step gives out energy. Single points in PySCF, in a triple-zeta basis with diffuse functions (quadruple zeta for CCSD(T)), on ωB97X-D3(BJ) structures, with a shared spin–orbit shift and, unless the value is vertical, zero-point energy. A member may never have been made. Each ion has the lowest form that any start reached. Other isomers weren't searched for, and may lie lower. Thresholds of attachment aren't checked against measurements."], "members": [{"member": "e⁻ + SiH2FBr → SiH2Br + F⁻ (X = F)", "ωB97M-V": 3.2, "PBE0-D3(BJ)": 3.03, "r²SCAN-D4": 3.06, "B2GP-PLYP-D3(BJ)": 3.11, "CCSD(T)": 3.2}, {"member": "e⁻ + SiH2ClBr → SiH2Br + Cl⁻ (X = Cl)", "ωB97M-V": 1.14, "PBE0-D3(BJ)": 1.04, "r²SCAN-D4": 0.98, "B2GP-PLYP-D3(BJ)": 1.09, "CCSD(T)": 1.13}, {"member": "e⁻ + SiH2BrI → SiH2Br + I⁻ (X = I)", "ωB97M-V": 0.17, "PBE0-D3(BJ)": 0.13, "r²SCAN-D4": 0.02, "B2GP-PLYP-D3(BJ)": 0.19, "CCSD(T)": 0.14}], "agreement": {"margin": 0.05, "all methods": {"on_each_member's_sign": {"agree": 2, "disagree": 0, "too_close_to_tell": 1}, "on_each_pair's_order": {"agree": 3, "disagree": 0}}, "PBE0-D3(BJ) against ωB97M-V": {"on_each_member's_sign": {"agree": 3, "disagree": 0}, "on_each_pair's_order": {"agree": 3, "disagree": 0}, "mean_difference": -0.103, "mean_absolute_difference_as_percent_of_the_mean_size": 6.9, "mean_absolute_difference_in_changes_between_members_as_percent_of_their_mean_size": 4.3}, "r²SCAN-D4 against ωB97M-V": {"on_each_member's_sign": {"agree": 2, "disagree": 0, "too_close_to_tell": 1}, "on_each_pair's_order": {"agree": 3, "disagree": 0}, "mean_difference": -0.15, "mean_absolute_difference_as_percent_of_the_mean_size": 10.0, "mean_absolute_difference_in_changes_between_members_as_percent_of_their_mean_size": 0.7}, "B2GP-PLYP-D3(BJ) against ωB97M-V": {"on_each_member's_sign": {"agree": 3, "disagree": 0}, "on_each_pair's_order": {"agree": 3, "disagree": 0}, "mean_difference": -0.04, "mean_absolute_difference_as_percent_of_the_mean_size": 3.5, "mean_absolute_difference_in_changes_between_members_as_percent_of_their_mean_size": 3.6}, "CCSD(T) against ωB97M-V": {"on_each_member's_sign": {"agree": 3, "disagree": 0}, "on_each_pair's_order": {"agree": 3, "disagree": 0}, "mean_difference": -0.0133, "mean_absolute_difference_as_percent_of_the_mean_size": 0.9, "mean_absolute_difference_in_changes_between_members_as_percent_of_their_mean_size": 1.0}}}, {"quantity": "the threshold at 0 K of dissociative ionisation, in eV", "methods_and_checks": ["A threshold is the least energy that an electron has to bring for the parts at rest, with no barrier or resonance calculated, and a negative one means that the step gives out energy. Single points in PySCF, in a triple-zeta basis with diffuse functions (quadruple zeta for CCSD(T)), on ωB97X-D3(BJ) structures, with a shared spin–orbit shift and, unless the value is vertical, zero-point energy. A member may never have been made. Each ion has the lowest form that any start reached. Other isomers weren't searched for, and may lie lower. The check that follows covers only the members that are marked as within it. On 16 measured thresholds of dissociative ionisation (of halomethanes, three hydrides and three carbonyls), ωB97M-V is off by a mean of 0.25 eV (2.1%), which passes the limit of 3% that was set beforehand, as do its trends."], "members": [{"member": "e⁻ + SiH2FBr → SiH2Br⁺ + F + 2 e⁻ (X = F)", "ωB97M-V": 14.21, "PBE0-D3(BJ)": 14.13, "r²SCAN-D4": 14.29, "B2GP-PLYP-D3(BJ)": 14.19, "CCSD(T)": 14.31}, {"member": "e⁻ + SiH2ClBr → SiH2Br⁺ + Cl + 2 e⁻ (X = Cl)", "ωB97M-V": 12.41, "PBE0-D3(BJ)": 12.44, "r²SCAN-D4": 12.5, "B2GP-PLYP-D3(BJ)": 12.32, "CCSD(T)": 12.42}, {"member": "e⁻ + SiH2BrI → SiH2Br⁺ + I + 2 e⁻ (X = I)", "ωB97M-V": 10.78, "PBE0-D3(BJ)": 10.98, "r²SCAN-D4": 10.97, "B2GP-PLYP-D3(BJ)": 10.83, "CCSD(T)": 10.84}], "agreement": {"margin": 0.05, "all methods": {"on_each_member's_sign": {"agree": 3, "disagree": 0}, "on_each_pair's_order": {"agree": 3, "disagree": 0}}, "PBE0-D3(BJ) against ωB97M-V": {"on_each_member's_sign": {"agree": 3, "disagree": 0}, "on_each_pair's_order": {"agree": 3, "disagree": 0}, "mean_difference": 0.05, "mean_absolute_difference_as_percent_of_the_mean_size": 0.8, "mean_absolute_difference_in_changes_between_members_as_percent_of_their_mean_size": 8.2}, "r²SCAN-D4 against ωB97M-V": {"on_each_member's_sign": {"agree": 3, "disagree": 0}, "on_each_pair's_order": {"agree": 3, "disagree": 0}, "mean_difference": 0.12, "mean_absolute_difference_as_percent_of_the_mean_size": 1.0, "mean_absolute_difference_in_changes_between_members_as_percent_of_their_mean_size": 3.2}, "B2GP-PLYP-D3(BJ) against ωB97M-V": {"on_each_member's_sign": {"agree": 3, "disagree": 0}, "on_each_pair's_order": {"agree": 3, "disagree": 0}, "mean_difference": -0.02, "mean_absolute_difference_as_percent_of_the_mean_size": 0.4, "mean_absolute_difference_in_changes_between_members_as_percent_of_their_mean_size": 4.1}, "CCSD(T) against ωB97M-V": {"on_each_member's_sign": {"agree": 3, "disagree": 0}, "on_each_pair's_order": {"agree": 3, "disagree": 0}, "mean_difference": 0.0567, "mean_absolute_difference_as_percent_of_the_mean_size": 0.5, "mean_absolute_difference_in_changes_between_members_as_percent_of_their_mean_size": 2.6}}}, {"quantity": "the threshold at 0 K of dissociative attachment, with the electron on what remains, in eV", "methods_and_checks": ["A threshold is the least energy that an electron has to bring for the parts at rest, with no barrier or resonance calculated, and a negative one means that the step gives out energy. Single points in PySCF, in a triple-zeta basis with diffuse functions (quadruple zeta for CCSD(T)), on ωB97X-D3(BJ) structures, with a shared spin–orbit shift and, unless the value is vertical, zero-point energy. A member may never have been made. Each ion has the lowest form that any start reached. Other isomers weren't searched for, and may lie lower. Thresholds of attachment aren't checked against measurements."], "members": [{"member": "e⁻ + SiH2FBr → SiH2Br⁻ + F (X = F)", "ωB97M-V": 4.46, "PBE0-D3(BJ)": 4.35, "r²SCAN-D4": 4.52, "B2GP-PLYP-D3(BJ)": 4.57, "CCSD(T)": 4.54}, {"member": "e⁻ + SiH2ClBr → SiH2Br⁻ + Cl (X = Cl)", "ωB97M-V": 2.65, "PBE0-D3(BJ)": 2.66, "r²SCAN-D4": 2.72, "B2GP-PLYP-D3(BJ)": 2.71, "CCSD(T)": 2.64}, {"member": "e⁻ + SiH2BrI → SiH2Br⁻ + I (X = I)", "ωB97M-V": 1.03, "PBE0-D3(BJ)": 1.2, "r²SCAN-D4": 1.2, "B2GP-PLYP-D3(BJ)": 1.21, "CCSD(T)": 1.07}], "agreement": {"margin": 0.05, "all methods": {"on_each_member's_sign": {"agree": 3, "disagree": 0}, "on_each_pair's_order": {"agree": 3, "disagree": 0}}, "PBE0-D3(BJ) against ωB97M-V": {"on_each_member's_sign": {"agree": 3, "disagree": 0}, "on_each_pair's_order": {"agree": 3, "disagree": 0}, "mean_difference": 0.0233, "mean_absolute_difference_as_percent_of_the_mean_size": 3.6, "mean_absolute_difference_in_changes_between_members_as_percent_of_their_mean_size": 8.2}, "r²SCAN-D4 against ωB97M-V": {"on_each_member's_sign": {"agree": 3, "disagree": 0}, "on_each_pair's_order": {"agree": 3, "disagree": 0}, "mean_difference": 0.1, "mean_absolute_difference_as_percent_of_the_mean_size": 3.7, "mean_absolute_difference_in_changes_between_members_as_percent_of_their_mean_size": 3.2}, "B2GP-PLYP-D3(BJ) against ωB97M-V": {"on_each_member's_sign": {"agree": 3, "disagree": 0}, "on_each_pair's_order": {"agree": 3, "disagree": 0}, "mean_difference": 0.117, "mean_absolute_difference_as_percent_of_the_mean_size": 4.3, "mean_absolute_difference_in_changes_between_members_as_percent_of_their_mean_size": 3.5}, "CCSD(T) against ωB97M-V": {"on_each_member's_sign": {"agree": 3, "disagree": 0}, "on_each_pair's_order": {"agree": 3, "disagree": 0}, "mean_difference": 0.0367, "mean_absolute_difference_as_percent_of_the_mean_size": 1.6, "mean_absolute_difference_in_changes_between_members_as_percent_of_their_mean_size": 2.6}}}]}